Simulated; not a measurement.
{"subject": "Segregation of Ru in place of Ni to the coincidence interface of NiAl(110) with O-terminated α-quartz SiO2(0001)", "series": ["Guests in place of Ni at the coincidence interface of NiAl(110) with O-terminated α-quartz SiO2(0001), in which the guest changes", "Ru in place of Ni at the interfaces of NiAl (CsCl type), in which the other material or the faces that meet changes"], "method": "Plane-wave PAW r²SCAN, at a cutoff of 540 eV, with no spin–orbit coupling, zero-point energy or entropy. The periodic cell has 320 sites and one guest for every 1.74 nm² of the interface, 8.6 Å from its images. Its size is fixed, and its second interface, whose atoms are held, is 12.1 Å away across the NiAl. The learned potential PET-MAD proposed forms at the interface from 114 starts. r²SCAN relaxed 9 of those forms, mostly the likeliest to be lowest. The perfect crystal, in a cell of 128 sites, was searched likewise. Throughout, the perfect crystal included, the guest replaces one Ni atom. It may prefer another sort of site, which isn't compared here. A guest beside a vacancy wasn't tried, and a large one may lie lower there. Nor was it tried on the sites of the SiO2 or inside that, where it may lie lower. Relaxations ran to 0.015 eV/Å, looser than the program's default, on 2 k-points with a Gaussian smearing of 0.25 eV. Each energy is a single point on 14 k-points, at a smearing of 0.15 eV, with a search for lower electronic states, extrapolated to no smearing. In those the program solves a few k-points and interpolates to the rest, which isn't its default, and the search's trials take a coarser mesh. The other cells' meshes are about as dense. The other methods are such single points on r²SCAN's lowest structures, scaled to their own volume of NiAl: PBEsol (510 eV, lengths × 0.9993) and RPBE (510 eV, lengths × 1.0186). Neighbours are an element's atoms up to 1.25 times as far as its nearest. A segregation energy is a form's energy less that of the guest's lowest form in the perfect crystal, so a negative one means that the interface binds it. Whether the guest would dissolve or precipitate isn't tested.", "known_errors": "In our tests on 6 cases at interfaces, twice the area moved the lowest segregation energy by 0.04 eV on average (8% of the mean size, and at most 0.11 eV), and the change in the work of separation by 0.07 eV on average (8% of the mean size, and at most 0.18 eV). Harder searches on other potentials found a form over 0.05 eV lower, in the bulk or at the interface, in none of 20 random cases, and on the faces in 4 of 20. None of those tests had a compound wire or SiO2. ", "lab_check": "Too few measurements could be compared to pass or fail our segregation energies at interfaces. Against the only one, a loosely measured enthalpy at Al's interface with Al₂O₃, r²SCAN bound the guest too weakly, by 57% of the measured size.", "clean_interface": {"method": "r²SCAN", "surface_cells_of_wire_and_partner": [15, 8], "angle_between_their_shortest_lattice_vectors_deg": 30.0, "wire_strain_percent": 0, "partner_principal_strains_percent": [2.9, 0.8], "wire_thickness_A": 12.1, "partner_thickness_A": 10.9, "wire_atoms_in_a_full_layer": 30, "wire_atoms_added_at_the_interface": 4, "wires_outer_layers": [{"atoms": 5, "spacing_from_the_partners_first_layer_A": 0.46}, {"atoms": 29, "spacing_from_the_partners_first_layer_A": 2.39}], "pairs_across_the_interface": {"Al-O": {"shortest_A": 1.72, "within_2.24_A": {"pairs_per_nm2": 14.4, "mean_A": 1.88}}, "Al-Si": {"shortest_A": 2.82}, "Ni-O": {"shortest_A": 2.18, "within_2.28_A": {"pairs_per_nm2": 1.1, "mean_A": 2.21}}, "Ni-Si": {"shortest_A": 3.21}}, "work_of_separation_J_m2": 5.68, "parted_face": "The faces keep the interface's own arrangement or number of atoms, so they aren't both perfect.", "work_of_adhesion_against_a_perfect_face_J_m2": 5.0, "work_of_parting_one_layer_within_the_wire_J_m2": 3.37, "bonds_that_the_partners_bare_face_formed_A": {"O-O": [1.44, 1.61, 1.61, 1.61, 1.61, 1.62, 1.62]}, "partner": "Every layer of it has distorted, by 0.31 to 1.19 Å.", "found_by": "learned potentials' searches over translations and the number of the wire's formula units, with the lowest forms relaxed in r²SCAN. The orientation and termination were chosen, and the interface was kept sharp.", "antisites": "The clean interface already has Ni on sites of the crystal's Al (1.3 to 1.6 Å from the plane). Sites here are named by their atoms in the clean cell. So a guest or vacancy in such an atom's place is really on the other sublattice, and its binding includes that antisite's removal, while the other element in its place restores the crystal's order."}, "in_the_perfect_crystal": [{"form": "in place of Ni", "r²SCAN": {"site_without_the_guest": {"neighbours": "8 Al at a mean 2.48 Å and 6 Ni at a mean 2.86 Å", "Voronoi_volume_A3": 11.7}, "guest_to_neighbours_A": {"Al": [2.51, 2.51, 2.51, 2.51, 2.51, 2.51, 2.52, 2.52], "Ni": [2.86, 2.86, 2.86, 2.86, 2.86, 2.86]}, "guest_Voronoi_volume_A3": 12.1, "largest_move_of_the_host_A": 0.04, "guest_Bader_charge_e": -3.12}}], "at_the_interface": [{"form": "in place of Ni, 1.5 Å from the plane", "such_places_per_nm2": 0.57, "r²SCAN": {"site_without_the_guest": {"neighbours": "7 Al at a mean 2.48 Å, 4 Ni at a mean 2.76 Å and 5 O at a mean 3.58 Å", "Voronoi_volume_A3": 12.5}, "guest_to_neighbours_A": {"Al": [2.41, 2.45, 2.49, 2.51, 2.52, 2.52, 2.61], "Ni": [2.79, 2.83, 2.88, 2.95]}, "guest_Voronoi_volume_A3": 13.0, "largest_move_of_the_host_A": 0.93, "guest_Bader_charge_e": -3.42}}, {"form": "in place of Ni, 3.1 Å from the plane", "such_places_per_nm2": 0.57, "r²SCAN": {"site_without_the_guest": {"neighbours": "8 Al at a mean 2.53 Å, 6 Ni at a mean 2.85 Å and 1 O at a mean 3.39 Å", "Voronoi_volume_A3": 12.1}, "guest_to_neighbours_A": {"Al": [2.51, 2.53, 2.53, 2.54, 2.55, 2.57, 2.58, 2.65], "Ni": [2.68, 2.82, 2.84, 2.94, 2.96, 2.97], "O": [3.45]}, "guest_Voronoi_volume_A3": 12.6, "largest_move_of_the_host_A": 0.11, "guest_Bader_charge_e": -2.8, "segregation_energy_eV": -0.2}}, {"form": "in place of Ni, 3.2 Å from the plane", "such_places_per_nm2": 0.57, "r²SCAN": {"site_without_the_guest": {"neighbours": "8 Al at a mean 2.54 Å and 6 Ni at a mean 2.84 Å", "Voronoi_volume_A3": 12.1}, "guest_to_neighbours_A": {"Al": [2.49, 2.5, 2.51, 2.54, 2.59, 2.59, 2.61, 2.64], "Ni": [2.79, 2.81, 2.84, 2.85, 2.91, 3.02]}, "guest_Voronoi_volume_A3": 12.6, "largest_move_of_the_host_A": 0.47, "guest_Bader_charge_e": -2.82, "segregation_energy_eV": -0.19}}, {"form": "in place of Ni, 3.2 Å from the plane", "such_places_per_nm2": 0.57, "r²SCAN": {"site_without_the_guest": {"neighbours": "8 Al at a mean 2.52 Å and 6 Ni at a mean 2.85 Å", "Voronoi_volume_A3": 12.0}, "guest_to_neighbours_A": {"Al": [2.45, 2.48, 2.5, 2.51, 2.52, 2.56, 2.58, 2.74], "Ni": [2.79, 2.79, 2.84, 2.91, 2.92, 2.96]}, "guest_Voronoi_volume_A3": 12.4, "largest_move_of_the_host_A": 0.08, "guest_Bader_charge_e": -2.8, "segregation_energy_eV": -0.05}}, {"form": "in place of Ni, 3.2 Å from the plane", "such_places_per_nm2": 0.57, "r²SCAN": {"site_without_the_guest": {"neighbours": "8 Al at a mean 2.50 Å and 6 Ni at a mean 2.83 Å", "Voronoi_volume_A3": 11.8}, "guest_to_neighbours_A": {"Al": [2.5, 2.5, 2.52, 2.53, 2.54, 2.55, 2.55, 2.58], "Ni": [2.71, 2.73, 2.88, 2.89, 2.91, 2.97]}, "guest_Voronoi_volume_A3": 12.2, "largest_move_of_the_host_A": 0.06, "guest_Bader_charge_e": -2.74, "segregation_energy_eV": -0.05}}, {"form": "in place of Ni, 3.3 Å from the plane", "such_places_per_nm2": 0.57, "r²SCAN": {"site_without_the_guest": {"neighbours": "8 Al at a mean 2.54 Å and 6 Ni at a mean 2.84 Å", "Voronoi_volume_A3": 12.2}, "guest_to_neighbours_A": {"Al": [2.49, 2.5, 2.51, 2.51, 2.55, 2.56, 2.67, 2.73], "Ni": [2.74, 2.78, 2.86, 2.89, 2.89, 3.01]}, "guest_Voronoi_volume_A3": 12.6, "largest_move_of_the_host_A": 0.09, "guest_Bader_charge_e": -2.69, "segregation_energy_eV": -0.01}}, {"form": "in place of Ni, 3.4 Å from the plane (the tightest site)", "such_places_per_nm2": 0.57, "r²SCAN": {"site_without_the_guest": {"neighbours": "7 Ni at a mean 2.79 Å and 7 Al at a mean 2.46 Å", "Voronoi_volume_A3": 11.4}, "guest_to_neighbours_A": {"Ni": [2.47, 2.75, 2.84, 2.84, 2.87, 2.88, 2.95], "Al": [2.49, 2.5, 2.51, 2.52, 2.52, 2.52, 2.54]}, "guest_Voronoi_volume_A3": 12.0, "largest_move_of_the_host_A": 0.15, "guest_Bader_charge_e": -2.57, "segregation_energy_eV": 0.02}}, {"form": "in place of Ni, 1.4 Å from the plane (the roomiest site)", "such_places_per_nm2": 0.57, "r²SCAN": {"site_without_the_guest": {"neighbours": "6 Al at a mean 2.50 Å and 4 Ni at a mean 2.80 Å", "Voronoi_volume_A3": 15.5}, "guest_to_neighbours_A": {"Al": [2.43, 2.44, 2.53, 2.6, 2.6, 2.61], "Ni": [2.8, 2.83, 2.86, 3.0], "O": [3.34, 3.65, 3.74, 3.87, 3.94, 3.99]}, "guest_Voronoi_volume_A3": 16.1, "largest_move_of_the_host_A": 0.17, "guest_Bader_charge_e": -2.52, "segregation_energy_eV": 0.2}}], "cohesion": {"method": "The cell is parted between its two materials by 13 Å of vacuum, with a dipole correction, and relaxed. The change in the work of separation is the guest's energy on the faces less that in its lowest form at the interface (Rice and Wang's measure), so a positive one strengthens it and a negative one embrittles it. This is ideal brittle parting, with no plasticity, and it matters only as far as the guest gathers there. r²SCAN relaxed 6 of the potential's forms on the faces. The two materials stay joined at the cell's second interface.", "lab_check": "This sort missed its lab check, of the sign of a guest's effect on adhesion. With the guest in the lowest form that counted on either face, r²SCAN (in some cases r²SCAN+rVV10) had the right sign in 12 of 13 cases where it lowers a measured adhesion, and in 6 of 11 where it raises one (3 of 11 before we found values on oxides' faces unsound, and stopped counting them). With the guest kept on the wire's face those were 9 of 13 and 9 of 11. Most of the measurements are loose, and a bare face can be far more reactive than a real one.", "doubts": ["The bare oxygen-rich face is far more reactive than a real one, and the lowest way of pairing its oxygens wasn't searched for.", "Some of these results are doubtful; see the notes after them."], "with_the_guest_on_the_face_of_the_wire": {"form": "in place of Ni, 1.8 Å beneath the outermost plane of the face of NiAl", "r²SCAN": {"site_without_the_guest": {"neighbours": "7 Al at a mean 2.49 Å and 4 Ni at a mean 2.85 Å", "Voronoi_volume_A3": 14.7}, "guest_to_neighbours_A": {"Al": [2.39, 2.51, 2.53, 2.56, 2.56, 2.56, 2.58], "Ni": [2.86, 2.92, 2.92, 2.95]}, "guest_Voronoi_volume_A3": 16.1, "largest_move_of_the_host_A": 0.15, "guest_Bader_charge_e": -3.09, "change_in_work_function_eV": -0.01, "segregation_energy_eV": -0.35}}, "with_the_guest_on_the_face_of_the_other_material": "No value is given. That parting may be the easier one.", "notes_on_the_results": {"doubts": ["In r²SCAN, PBEsol and RPBE, on the faces, the cell without the guest is magnetic, and the guest can change its moments.", "The clean NiAl parts more easily within itself, so this isn't where the joint would break, and its own atoms may also gain by staying on the other face.", "So its faces are metastable, and the value of a guest that disturbs them is unsure by up to about 1.0 eV."]}}, "structure": {"about": "The lowest form at the interface, relaxed in r²SCAN, in Å, from the guest outwards. The interface is normal to z.", "cell": [[8.591, 0.0, 0.0], [0.0, 20.248, 0.0], [-0.206, -1.118, 22.998]], "atoms": "Ru 0.00 0.00 0.00; Al -0.44 0.55 2.31; Al -1.47 -1.94 0.32; Al -1.42 -0.05 -2.05; Al 1.38 -0.03 -2.10; Al 1.60 -1.58 1.14; Al 1.57 1.97 0.16; Al -1.64 1.99 0.40; Ni -0.03 2.01 -1.93; Ni 0.03 -2.11 -1.89; Ni 2.86 -0.07 -0.29; Ni -2.94 -0.02 -0.21; O -1.58 1.95 2.35; O 0.87 1.25 3.22; O 2.58 -0.72 2.53; O -1.79 -2.60 1.94; O -0.92 -0.79 3.71; O 1.37 -3.26 1.78; Ni -2.87 1.98 -1.89; Ni -2.76 -2.08 -1.96; Ni 2.78 -2.03 -2.01; Ni 0.06 4.00 0.01; Ni 2.86 1.97 -2.01; Ni -0.03 -0.06 -4.10; Ni 0.07 -4.15 0.15; Si 2.10 0.36 3.67; Si -2.27 -1.78 3.23; Al 4.18 -0.19 1.69; O -3.34 -0.64 2.98; Ni 4.19 1.92 0.17; Al -1.45 3.99 -1.82; Al -1.47 1.96 -3.93; Al 1.41 1.97 -3.97; Al 1.40 4.00 -1.94; Al -1.37 -4.09 -1.81; Al 1.48 -4.08 -1.77; Al -1.40 -2.11 -3.96; Al 1.42 -2.10 -3.99; Ni -4.29 -2.00 -0.13; Al 4.31 -0.07 -2.10; Ni -2.83 -4.01 0.01; Ni 2.84 4.03 -0.09; Ni 2.85 -0.05 -4.04; Ni -2.84 -0.10 -4.05; Ni -2.94 4.03 0.04; Si -2.15 3.00 3.47; O 1.55 -0.53 4.91; Si -0.05 -0.66 5.16; O 3.40 1.29 3.92; Al 3.85 3.44 1.96; Ni -0.06 3.97 -3.86; Si 2.15 -4.36 2.71; Ni 0.03 -4.13 -3.82; O 2.66 4.02 3.10; O -0.99 3.97 4.03; O -3.29 3.88 2.81; O -2.77 2.10 4.69; O -2.80 -2.83 4.35; O -0.57 0.61 5.98; O 3.33 -3.60 3.54; Al 4.23 -4.00 -1.72; Al -1.36 5.97 0.61; Al 4.31 3.97 -1.92; Al 4.31 1.97 -3.97; O -0.37 -2.05 5.85; Al 4.30 -2.10 -3.97; Al 1.44 -0.11 -6.07; Ni -0.06 1.92 -5.94; Al -1.42 -6.07 0.35; Ni -2.85 4.00 -3.88; Al -1.47 -0.11 -6.09; Al 1.50 6.07 0.47; Ni -0.02 6.05 -1.71; Ni 2.87 4.02 -3.90; Ni -2.87 -4.11 -3.80; Ni 2.88 -4.11 -3.83; Ni 0.06 -6.09 -1.70; O 2.79 -5.48 1.64; Al 1.50 -6.22 0.37; Ni 0.01 -2.13 -6.05; O 1.18 -5.20 3.73; O 0.53 3.06 5.89; Si -0.01 4.41 5.22; Ni -2.78 6.03 -1.77; Si 2.25 5.48 3.50; Ni 2.86 1.93 -5.97; Si -4.24 1.66 5.19; Ni -2.87 1.94 -5.97; Ni 2.80 6.02 -1.88; Ni -2.93 -6.05 -1.62; Ni 2.89 -6.13 -1.71; Ni -2.87 -2.13 -6.01; O -1.11 6.51 2.33; Ni 2.88 -2.10 -6.03; Si 0.01 1.86 6.84; O 1.89 6.47 2.26; O -1.36 -5.98 3.83; Al 1.40 3.96 -5.89; O 1.17 5.40 4.70; Si -4.27 -3.36 4.81; Al 1.38 6.02 -3.84; Al -1.43 6.03 -3.81; O 3.73 -2.26 5.84; Al -1.46 3.97 -5.94; Al -1.44 -6.12 -3.73; Al -1.44 -4.12 -5.88; Al 1.47 -6.13 -3.76; O -2.71 -6.61 1.70; Al 1.48 -4.13 -5.91; Al 4.25 6.01 0.05; O -4.18 0.34 6.09; Al 4.30 -0.09 -6.06; Si -0.01 -5.77 4.71; Al 4.29 -6.09 0.58; O -0.28 -4.68 5.87; Si -0.23 -3.35 6.77; O 3.65 2.88 5.98; O 1.30 1.39 7.67; Si 4.05 -1.03 6.84; Ni 0.01 8.05 0.04; Ni 0.00 -0.12 -8.10; Ni -0.02 -8.13 0.08; Si -2.21 -7.20 3.18; O -1.20 2.38 7.75; Al 1.38 1.92 -7.88; O 2.74 -0.83 7.78; O 1.17 -3.21 7.56; O -0.76 5.30 6.35; Al 4.29 3.98 -5.92; Al -1.47 1.93 -7.96; Al 4.33 6.02 -3.84; Ni -0.06 5.99 -5.83; Al 4.31 -6.11 -3.73; O 3.54 6.48 3.95; Al 1.42 8.05 -1.84; Si -2.00 7.50 3.20; Ni 0.03 -6.14 -5.74; Al 4.29 -4.13 -5.94; O -3.19 -1.32 7.68; O -4.14 -4.78 5.56; Al -1.46 8.11 -1.77; Al -1.41 -2.16 -8.03; Al -1.45 -8.13 -1.78; Al 1.43 -2.15 -8.06; Al 1.45 -8.15 -1.79; Ni -2.92 8.00 0.15; O -1.51 -3.33 7.76; Ni 2.93 8.10 -0.03; Ni 2.92 -0.10 -8.17; O -2.56 6.91 4.62; Ni 2.93 -8.19 0.05; Ni -2.88 -8.23 0.12; Ni -2.96 -0.08 -8.23; Al 3.51 7.71 2.29; Ni 2.85 5.99 -5.84; Ni -0.02 3.92 -7.95; O -3.28 7.91 2.32; Ni -2.83 6.00 -5.90; Ni -2.91 -6.13 -5.76; Si 2.16 0.42 8.63; Ni 2.93 -6.16 -5.77; Ni -0.02 8.08 -3.81; Ni 0.02 -4.19 -7.90; Ni 0.01 -8.13 -3.77; Si 3.93 4.11 6.97; O 0.29 -7.18 5.45; Si -2.14 -2.10 8.59; O -1.31 -8.51 3.10; O -4.12 5.39 6.13; O -0.89 -1.20 9.09; O -3.55 -7.53 3.99; Al 4.26 1.98 -7.95; O 2.54 4.51 7.68; Al -4.24 8.04 -1.89; Ni 2.82 3.97 -7.94; Ni 2.87 8.01 -3.84; Al -4.26 -8.13 -1.81; Al 4.32 -2.13 -8.03; Ni -2.84 8.05 -3.85; Ni -2.91 4.01 -8.00; Si -4.04 6.70 5.23; Ni 2.90 -8.16 -3.76; Ni -2.87 -8.15 -3.81; O -3.52 3.70 8.01; Ni -2.90 -4.16 -8.07; O 2.65 -5.33 7.45; Si -2.25 3.06 8.76; Ni 2.96 -4.16 -8.17; Si 2.11 -4.19 8.44; Si 3.97 -5.84 6.68; O -1.13 8.93 3.71; Si -0.50 6.69 7.12; O 3.47 1.17 9.16; Al 1.38 5.96 -7.75; O 2.66 -8.66 4.00; O 1.21 0.04 9.87; Al -1.46 -6.17 -7.67; Ni 0.02 1.98 -9.79; Al 1.42 8.03 -5.83; Al 1.53 -6.19 -7.74; Al -1.42 8.02 -5.85; O -0.35 7.97 6.13; Al -1.38 6.02 -7.97; O 3.54 -7.26 6.05; Al -1.45 -8.17 -5.77; Al 1.47 -8.17 -5.78; Ni -1.42 10.03 0.06; Al 1.39 10.07 0.43; Al -0.82 -9.91 2.23; Al 1.47 -0.10 -10.10; O 3.22 9.16 3.17; Ni -0.05 -2.03 -10.01; Al -1.47 0.00 -10.12; O 1.01 -9.96 2.30; Ni 0.05 10.10 -1.86; Ni 2.67 2.01 -9.76; O -3.40 -6.00 7.70; O -2.73 1.94 9.80; O 3.39 -3.51 9.15; O 0.86 6.55 8.03; Si 3.96 -8.29 4.89; Si -0.05 -0.81 10.41; Ni -2.93 2.17 -9.80; Ni -2.76 -2.13 -9.91; Si 1.87 5.50 8.76; Si -0.20 -8.27 6.57; Ni 2.88 -2.27 -9.91; O -1.55 4.29 9.54; Si -0.30 9.26 5.18; Ni 2.87 10.07 -1.83; O -2.90 -2.56 9.93; Ni -2.89 10.10 -1.86; O 1.23 9.50 4.78; Al 4.26 6.03 -7.80; O -1.84 6.96 7.99; O 1.16 -4.77 9.58; O -1.37 -7.67 7.51; O 4.07 8.01 6.04; Al 4.29 8.02 -5.89; Al 1.46 10.07 -3.83; Al -1.42 4.07 -9.98; Al -1.43 10.08 -3.83; Si 2.06 -10.10 3.55; Al 1.30 4.14 -10.02; Al -4.24 10.07 0.24; Al 4.31 -6.18 -7.92; Al 4.33 -8.18 -5.83; O -1.38 -5.65 9.27; Al 1.35 -4.23 -10.00; O 1.03 4.67 9.86; Al -1.35 -4.31 -9.99; Si -2.27 -6.80 8.53; Ni -0.05 -8.16 -7.67; Al 4.27 0.13 -10.38; Ni 0.02 8.06 -7.81; O -0.82 -9.62 5.86; Si -4.18 1.53 10.42; Ni 0.01 -6.28 -9.46; O 1.09 -8.67 7.44; O 0.60 -1.98 11.35; O -0.81 1.05 -11.49; Si -0.39 4.58 10.61; Al 4.29 10.05 -3.86; Ni -2.77 8.02 -7.93; Si -0.02 -5.70 10.12; Ni 2.75 8.03 -7.93; Ni 0.06 10.06 -5.82; Al 4.11 4.12 -10.07; Ni 2.98 -8.18 -7.80; Ni 2.76 6.12 -9.62; Si -4.28 -3.20 10.45; Ni 0.39 6.61 -9.73; Ni -3.03 5.95 -9.71; Ni -2.85 -8.23 -7.94; O 3.12 6.23 9.51; Ni -2.61 -6.30 -9.66; O -4.04 -9.65 5.57; Ni -2.89 10.03 -5.88; Ni 2.87 10.03 -5.91; Ni 2.63 -6.31 -9.85; O -0.08 -3.97 -11.35; O -3.92 0.27 11.44; O 3.73 2.76 11.20; Al 4.34 -4.46 -10.43; O -0.12 4.44 -11.32; O 3.49 -2.21 11.45; Si -2.38 8.32 8.70; Si -4.28 9.47 6.70; O -2.94 9.37 7.61; O 0.46 -7.22 10.14; O -3.00 -7.72 9.64; Al -1.37 10.07 -7.73; O 3.08 -8.30 9.21; Ni 1.42 -8.36 -9.56; O -3.78 -4.41 11.39; Si 2.13 -9.37 8.45; O -0.73 5.93 11.43; Al 1.46 10.10 -7.93; O -1.09 8.92 9.43; O -3.59 8.00 9.71; Al -1.20 -8.33 -10.05; Al -1.64 7.91 -10.45; O 3.03 -10.42 7.61; Si 4.09 6.98 10.54; Al 4.33 8.08 -9.81; Al 4.27 10.01 -7.91; Al 0.82 -7.06 -11.46; Al 1.75 8.46 -10.40; Al 4.24 -8.35 -9.97; Ni -0.17 9.74 -9.69; O 3.68 -6.84 11.36; Si 4.18 -8.05 10.39; O -3.26 7.32 -11.42; Si 0.06 9.45 10.41; O 1.31 -10.22 9.57; Ni -2.66 9.98 -9.61; O 0.58 8.35 11.46; O 3.35 8.76 -11.28; O -0.58 -9.52 11.21; O -4.25 -9.37 11.30"}, "run_times": ["relaxations with the learned potential PET-MAD, which propose the guest's sites, 3 runs (128 to 320 atoms): 56 to 1,553 s each on 16 vCPUs (AMD EPYC, Intel Xeon).", "r²SCAN relaxation, 2 runs (128 atoms): 130 to 140 s each on 8 vCPUs (AMD EPYC).", "r²SCAN single point, with a search for lower electronic states, in the DFT code, 5 runs (128 to 320 atoms): 41 to 448 s each on one H100.", "r²SCAN single point, with a search for lower electronic states, in the DFT code (128 atoms): 316 s on 16 vCPUs (Intel Xeon 6975P-C).", "PBEsol stresses of the perfect crystal, for its lattice, in the DFT code (2 atoms): 5 s on 16 vCPUs (AMD EPYC).", "PBEsol single point, with a search for lower electronic states, in the DFT code (128 atoms): 75 s on 16 vCPUs (AMD EPYC).", "PBEsol single point, with a search for lower electronic states, in the DFT code, 3 runs (128 to 320 atoms): 19 to 124 s each on one H200.", "RPBE stresses of the perfect crystal, for its lattice, in the DFT code (2 atoms): 7 s on 16 vCPUs (AMD EPYC).", "RPBE single point, with a search for lower electronic states, in the DFT code (128 atoms): 117 s on 16 vCPUs (Intel Xeon).", "RPBE single point, with a search for lower electronic states, in the DFT code, 4 runs (128 to 320 atoms): 23 to 175 s each on one H100.", "r²SCAN relaxation, 2 runs (320 atoms): 22 to 61 s each on one H200.", "r²SCAN relaxation, 11 runs (320 atoms): 281 to 2,142 s each on 16 vCPUs (AMD EPYC, Intel Xeon, Intel Xeon 6975P-C).", "r²SCAN single point, with a search for lower electronic states, in the DFT code, 2 runs (320 atoms): 98 to 514 s each on one H200.", "r²SCAN single point, with a search for lower electronic states, in the DFT code, in which at least one calculation stopped for want of memory (320 atoms): 1,166 s on 32 vCPUs (AMD EPYC).", "r²SCAN single point, with a search for lower electronic states, in the DFT code, 7 runs (320 atoms): 1,330 to 7,024 s each on 32 vCPUs (AMD EPYC, Intel Xeon).", "PBEsol single point, with a search for lower electronic states, in the DFT code, 3 runs (320 atoms): 43 to 133 s each on one H100.", "RPBE single point, with a search for lower electronic states, in the DFT code, 2 runs (320 atoms): 40 to 150 s each on one H200.", "r²SCAN relaxation, 3 runs (320 atoms): 1,533 to 2,163 s each on 32 vCPUs (Intel Xeon 6975P-C).", "r²SCAN relaxation, 4 runs (320 atoms): 67 to 93 s each on one H100."]}